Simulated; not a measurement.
{"formula": "MgMn(CO3)2", "space_group": "R-3", "property": "effective masses", "method": {"name": "r²SCAN+U without spin–orbit coupling or phonons, as the bare bands' conductivity masses, averaged over each edge's carriers at 300 K", "program": "The DFT code and BoltzTraP2 26.3.1"}, "notes": ["A carrier's mass is the harmonic mean over directions.", "The distance to the next band is the least at one k-point, among the states within 0.1 eV of the edge.", "The masses are averaged over magnetic domains.", "The moments are held in their order, which a real crystal may have lost at 300 K. Another order, even of nearly the same energy, can halve or double a heavy mass.", "Values are capped at 50 mₑ. A heavier mass is only rough, and the interpolation's noise can make it far too light.", "These masses can depend strongly on the U, and with the same U two codes differed by a quarter in one of our tests. Real carriers in such a crystal may hop as small polarons, which are left out.", "The remaining notes are on the crystal's structure and ground state.", "In our tests on oxides of divalent Mn or Ni, the gap in r²SCAN with a U was mostly too narrow, by up to 1.8 eV.", "r²SCAN+U can choose the wrong magnetic order, or give one to a crystal that really has none."], "caution": "Some of these results are doubtful; see the notes after them.", "values": {"electron_mass_mₑ": 1.8, "electron_masses_by_direction_mₑ": {"in the ab plane": 1.4, "along c": 4.1}, "electron_density_of_states_mass_mₑ": 2.4, "effective_density_of_conduction_states_at_300_K_per_cm3": 9.4e+19, "distance_to_the_next_conduction_band_of_its_spin_eV": 0.22, "hole_mass_mₑ": 8.5, "hole_masses_by_direction_mₑ": {"in the ab plane": 5.9, "along c": "over 50"}, "hole_density_of_states_mass_mₑ": 14, "effective_density_of_valence_states_at_300_K_per_cm3": 1.2e+21, "distance_to_the_next_valence_band_of_its_spin_eV": 0.01}, "structure": {"cell": {"a": 4.71, "c": 15.28}, "sites": [["Mg", "3a", 0, 0, 0], ["Mn", "3b", 0, 0, 0.5], ["C", "6c", 0, 0, 0.2529], ["O", "18f", 0.0135, 0.2793, 0.7474]], "relaxed_in": "r²SCAN+U (U = 1.7 eV on Mn)", "starting_structure": "a calculated one from the Materials Project"}, "ground_state": {"method": "r²SCAN+U", "program": "dft", "energy_above_hull_meV_per_atom": 0, "magnetic_order": "antiferromagnetic"}, "notes_on_the_results": {"notes": ["Holes: 5.87 mₑ in the ab plane and 71 along c, with a harmonic mean of 8.46. Their density-of-states mass, with all bands and valleys, is 13.5 mₑ. At the edge's own wavevector, the next band of its spin lies 0.16 eV lower. Among the states within 0.1 eV of the edge, that vertical distance falls to about 0.01 eV.", "The magnetic cell is twice as large as the crystal's primitive cell. That folds the bands, so the next band can be the same one, brought from another wavevector."], "on_the_method": {"known_error": "We have no test on magnets or on bands as narrow as its holes', whose masses depend strongly on the functional and the U, and whose real carriers often hop as small polarons."}}, "run_times": {"this_property": ["r²SCAN+U single point with band energies, 6 runs (20 atoms, 256 k-points, spin-polarised): from 22 s (bands at 1 k-point) to 54 s (bands at 320 k-points) on 16 vCPUs (AMD EPYC), summing to 3.6 min.", "BoltzTraP2, band interpolation and Boltzmann transport (20 atoms, 8 bands, 633 irreducible k-points): 22 s on 4 vCPUs (Intel Xeon).", "Together these used 60 vCPU-minutes."]}}